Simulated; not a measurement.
{"formula": "Cu3TeS3Br", "space_group": "R3m", "property": "refractive index and optical absorption", "method": {"name": "r²SCAN by independent particles, moved to HSE06's gap, without excitons, local fields, phonons or spin–orbit coupling", "program": "dft", "known_error": "In our tests on 54 crystals with direct gaps over 1.2 eV, it missed the refractive index measured below the gap by 3% on average, while Abbe numbers were about a quarter too high, and absorption near the edge was often only half the measured."}, "notes": ["Local fields, which are strong in a molecule or a molecular ion, would lower the index most along its bonds, and can halve the birefringence. If p, d or f levels of Te form a band edge, spin–orbit coupling mixes them, which can brighten a weak or forbidden transition, though not one that parity forbids, and can shrink the spread between polarisations.", "The onsets share the error of HSE06's gap. In our tests on 80 compounds of Cu or Ag, HSE06 missed the measured gap by 0.35 eV on average, and was usually too narrow.", "The remaining notes are on the crystal's structure and ground state.", "r²SCAN binds monovalent Cu in halides too weakly against divalent Cu and the metal, by 0.3 to 0.5 eV for each Cu atom in our tests against measurement. So it makes the real CuCl, CuBr and CuI unstable, and halides with less Cu too stable.", "r²SCAN puts Cu's and Ag's filled d levels too high, so such a compound's gap is typically 0.6 to 1.1 eV too narrow, and can close.", "With spin–orbit coupling a gap in r²SCAN is usually too narrow, so it needn't be nearer the real one than the gap without."], "caution": "Some of these results are doubtful; see the notes after them.", "values": {"refractive_index_at_long_wavelengths": 2.86, "electronic_permittivity": 8.18, "refractive_index_at_589_nm": 3.45, "refractive_index_at_589_nm_by_polarisation": {"across c": 3.6, "along c": 3.13}, "birefringence_at_long_wavelengths": 0.199, "birefringence_at_589_nm": 0.469, "abbe_number": null, "onset_of_direct_absorption_at_1_per_μm_eV": 2.0, "onset_above_band_gap_eV": 0.05, "onset_of_direct_absorption_at_10_per_μm_eV": 2.44, "direct_absorption_at_589_nm_per_μm": 5.2, "efficiency_of_an_ideal_solar_cell_0.5_μm_thick_by_direct_absorption_percent": 22.1}, "structure": {"cell": {"a": 7.41, "c": 10.409}, "sites": [["Cu", "9b", 0.1324, 0.8676, 0], ["Te", "3a", 0, 0, 0.6624], ["S", "9b", 0.1643, 0.8357, 0.7773], ["Br", "3a", 0, 0, 0.343]], "relaxed_in": "r²SCAN", "starting_structure": "a calculated one from the Alexandria database"}, "ground_state": {"method": "r²SCAN", "program": "dft", "energy_above_hull_meV_per_atom": 53, "magnetic_order": "none"}, "notes_on_the_results": {"notes": ["Every transition is moved up by 0.86 eV, which makes the least direct gap 2.00 eV, as in HSE06. The band gap in HSE06 is 1.95 eV, and without phonons nothing is absorbed between the two.", "The transition across r²SCAN's least direct gap, at Γ, is weak: its Kane energy 2|p|²/m is 0.34 eV, as a mean over polarisations (0.50 across c and 0.02 along c). Several states lie at each end, and the Kane energy is summed over those at one end. The first transition at that point whose mean Kane energy is 1 eV or more lies 0.99 eV higher.", "Some polarisation reaches 1 per μm at 2.00 eV, and at 2.11 eV all of them do, a spread of 0.11 eV. By axis, it is first reached at 2.00 eV across c and 2.11 eV along c.", "Up to 9 eV, the mean ε₂, smoothed by 0.1 eV, has peaks of 12 at 3.3 eV and 6.6 at 6.3 eV.", "Light of 589 nm lies above the direct gap, so the index there is the real part of a complex one, which we haven't tested and which can change fast with the wavelength. The mean index rises by 0.2068 from 656 to 486 nm, for an Abbe number of 11.8, which doesn't count, since the crystal absorbs at or near those wavelengths.", "Sunlight (AM1.5G) offers 15.7 mA/cm² above the band gap of 1.95 eV, of which a film 500 nm thick on a mirror, with no reflection at its front, absorbs 14.5. With only the radiative loss of a perfect absorber with that gap, a film's efficiency would be 22.1%.", "Spin–orbit coupling, which is left out, narrows the least direct gap by 0.25 eV, and may move the onsets by as much. The absorption at 589 nm could then be much stronger."]}, "run_times": {"this_property": ["HSE06 single point with band energies (8 atoms, 108 k-points, bands at 5 k-points): 20 s on 16 vCPUs (AMD EPYC).", "r²SCAN single point with independent-particle optics (8 atoms, 108 k-points, 82 bands, k·p interpolation between the k-points): 47 s on 4 vCPUs (Intel Xeon).", "r²SCAN single point with independent-particle optics (8 atoms, 108 k-points, 1 k-point for the optics, 12 empty bands): 27 s on 4 vCPUs (Intel Xeon).", "Together these used 10 vCPU-minutes."]}}